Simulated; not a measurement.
{"property": "adsorption energy beyond DFT", "adsorbate": "Hf(NMe2)4", "adsorbate_name": "tetrakis(dimethylamido)hafnium", "adsorbate_formula": "C8H24HfN4", "surface": "Ru(0001), with a quarter layer of O in hcp hollows (2×2)", "series": ["Adsorption of compounds of Hf on Ru(0001), with a quarter layer of O in hcp hollows (2×2), changing the ligands", "Adsorption of the compounds M(NMe2)4 on Ru(0001), with a quarter layer of O in hcp hollows (2×2), changing the central atom M", "Adsorption of Hf(NMe2)4 on metals with adsorbed O, changing the metal, with its usual cover of O", "Adsorption of Hf(NMe2)4 on the metals, nitrides and oxides that meet in selective deposition, changing the surface", "Adsorption of Hf(NMe2)4 on Ru(0001), changing how the surface is ended"], "definition": "The energy of the slab with one adsorbate, less those of the relaxed clean slab and the free adsorbate, so that a negative one means binding. It has no zero-point, thermal or spin–orbit term.", "slab": "The slab was cut from the bulk crystal, with 4 atomic layers. The lowest 2 are held at the bulk's places. Its cell has 64 Ru and 4 O, and one adsorbate on one side, which is 0.99 per nm².", "structures": "A value beyond DFT is from single points on r²SCAN+rVV10's lattice and structures, and not at its own minimum. The structure with the adsorbate is the lowest found in which it stays whole, from poses that learned potentials proposed. Its Hf is bonded to 1 O of the surface; 2 of its N are each bonded to 1 Ru of the surface.", "methods": {"RPA": "Exact exchange and the RPA's correlation on PBEsol's orbitals, with PAW, cutoffs of 570 eV for the orbitals and 200 eV for the response, and the DFT code's own corrections for that cutoff and for the mesh. It takes the whole slab, without spin, in a cell 26 Å high, with a shifted 2×2 mesh, and the free adsorbate in a box. The slab has Fermi–Dirac smearing of 0.1 eV.", "the functionals": "Plane-wave PAW DFT, with a dipole correction and Gaussian smearing of 0.2 eV, extrapolated to none. r²SCAN+rVV10 relaxed the slabs at a cutoff of 570 eV with a shifted 2×2 mesh, and their energies are single points with a shifted 3×3 mesh. rev-vdW-DF2 and vdW-DF2 each relaxed the lowest structure and its references again, with no search of its own (so a looser form may be lower in it) and with the slab scaled to its own lattice, at 510 eV (570 for vdW-DF2). The free adsorbate is in a box, at Γ with 0.01 eV of smearing, relaxed from a conformer that the learned potential OrbMol chose. The DFT code's cutoffs are the middle of a smooth edge, and its single points have its search for lower electronic states. The slab's runs have no spin."}, "known_errors": {"beyond DFT": "This sort of face and adsorbate is unchecked against measurements. Against 16 measured energies of NH₃ and small organic molecules on Cu, Ag, Au and Pt, RPA erred by 0.12 eV (18%) on average, and missed our marks for changes between like cases; r²SCAN+rVV10 erred by 0.22 eV (31%) in the same cases. In tests of convergence alone, a finer mesh or a higher response cutoff moved the RPA by 0.01 eV (1%) on average.", "the functionals": "This sort of face wasn't checked against measurements. On others r²SCAN+rVV10 mostly bound small adsorbates too strongly, with mean errors of 23% for atoms, radicals and CO on bare metals, 31% for other molecules there and 41% on bare conducting compounds. Against the RPA on its own structures, on Cu, Ru, Mo and TiN, r²SCAN+rVV10 bound molecules more strongly by 0.42 eV on average (44%, in 38 cases), and atoms and radicals by 0.45 eV (12%, in 17). rev-vdW-DF2 did so by 21% and 13%. In 70 random cases, two searches that were at least as thorough as this one differed by over 0.05 eV in five (by up to 1.2 eV, or about 50%), and in a sixth only one of them found a minimum with the molecule whole. So a lower structure is missed in a few per cent or more. In 25 cases, 1.3 to 2 times the area moved the energy by 0.02 eV on average (1%), and 0.19 at most. On ten metallic faces two more held layers moved CO's and O's energies by 0.06 eV on average (2%), and by 0.13 at most."}, "adsorption_energy_eV": {"RPA": -2.83, "r²SCAN+rVV10": -3.23, "rev-vdW-DF2": -2.67, "vdW-DF2": -1.83}, "agreement": "All the methods agree on the sign.", "structure": {"about": "In Å, from the slab's nearest atom, with z along the outward normal.", "cell_ang": [[10.788, 0.0, 0.0], [-5.394, 9.343, 0.0], [0.0, 0.0, 31.0]], "adsorbate": ["Hf 2.78 -3.09 1.64", "C 2.23 -4.06 4.53", "N 2.64 -4.42 3.18", "C 2.74 -5.86 3.07", "H 1.32 -4.60 4.81", "H 3.00 -4.32 5.27", "H 2.02 -2.99 4.61", "H 3.53 -6.26 3.72", "H 2.95 -6.17 2.04", "H 1.79 -6.34 3.37", "C -0.27 -2.25 1.96", "N 0.45 -3.27 1.18", "C -0.02 -4.56 1.74", "H -0.07 -2.38 3.03", "H 0.03 -1.24 1.68", "H -1.36 -2.34 1.81", "H 0.52 -5.41 1.32", "H -1.09 -4.70 1.55", "H 0.13 -4.57 2.82", "C 3.68 -1.22 3.79", "N 2.88 -1.27 2.58", "C 2.42 0.07 2.28", "H 4.07 -2.20 4.06", "H 3.07 -0.86 4.64", "H 4.53 -0.53 3.68", "H 1.77 0.09 1.41", "H 1.85 0.49 3.12", "H 3.26 0.75 2.08", "C 5.92 -2.37 1.87", "N 5.07 -3.36 1.19", "C 5.48 -4.66 1.75", "H 5.62 -1.36 1.65", "H 5.89 -2.53 2.95", "H 6.97 -2.50 1.57", "H 4.92 -5.49 1.31", "H 6.54 -4.85 1.58", "H 5.30 -4.67 2.83"], "nearest_atoms_of_the_slab": ["O 0.00 0.00 0.00", "O 5.38 0.00 0.02", "O 2.71 -4.68 0.15", "O 8.10 -4.71 0.00", "Ru 5.35 -3.18 -1.04", "Ru 0.06 -3.16 -1.04", "Ru 1.30 -5.53 -1.13", "Ru 4.10 -5.54 -1.13", "Ru 1.43 -0.85 -1.13", "Ru 6.67 -5.54 -1.12", "Ru -1.26 -5.54 -1.12", "Ru 2.70 -3.10 -1.20", "Ru 8.09 -3.06 -1.10", "Ru 6.83 -0.85 -1.10", "Ru 2.70 1.52 -1.19", "Ru -1.43 -0.86 -1.11", "Ru 3.97 -0.85 -1.11", "Ru 5.39 -7.72 -1.12", "Ru 0.00 -7.72 -1.12", "Ru 2.70 -7.82 -1.20"]}, "run_times": ["the RPA on PBEsol's orbitals, in the DFT code, 2 runs (68 to 105 atoms): 215 to 230 s each on one H200.", "the RPA on PBEsol's orbitals, for the free adsorbate, in the DFT code (37 atoms): 140 s on one H200."]}